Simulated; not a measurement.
{"material": "amorphous Ge₂₇As₂₂Se₅₁", "nominal_atomic_percent": {"As": 22.0, "Ge": 27.0, "Se": 51.0}, "how_its_cells_were_made": "A learned potential (a NEP) cooled 6 melts of about 100 atoms (starting temperature 1200 K) at 0.7 K/ps, under 0.3 GPa, and another, PET-MAD, annealed them. VASP, in r²SCAN+rVV10 without spin, then relaxed each glass's atoms and volume at 0 K. The melts were cooled under a load, which was chosen to bring six trial glasses near their measured densities. So fast a quench leaves more disorder than a real glass has, and the composition may really crystallise or unmix.", "cell": "Number 2 of 6. One cell's values scatter about the glass's.", "atoms_in_the_cell": {"As": 22, "Ge": 27, "Se": 51}, "structure": {"method": "A learned potential's quench, last relaxed in r²SCAN+rVV10 by our DFT code.", "cubic_cell_side_angstrom": 14.152, "positions_angstrom": {"As": [[2.08, 1.79, 3.97], [4.92, 0.08, 5.24], [6.09, 1.05, 7.19], [9.37, 9.4, 9.67], [9.05, 7.3, 14.07], [7.37, 13.09, 7.64], [4.24, 0.73, 8.87], [13.87, 7.63, 0.09], [0.55, 13.99, 8.63], [8.44, 0.1, 0.7], [3.31, 6.8, 4.17], [1.84, 8.37, 1.26], [11.55, 9.11, 5.89], [4.17, 12.46, 8.82], [2.28, 1.11, 7.41], [11.95, 1.4, 10.81], [8.87, 13.31, 5.64], [1.63, 12.11, 6.04], [8.63, 6.36, 3.88], [5.48, 5.49, 3.78], [14.13, 8.08, 11.76], [1.7, 11.85, 8.51]], "Ge": [[8.71, 11.95, 1.46], [11.41, 1.48, 6.67], [11.3, 6.68, 6.48], [1.06, 2.58, 10.56], [2.14, 9.21, 12.14], [3.31, 7.81, 8.88], [12.22, 13.18, 1.79], [3.81, 4.79, 10.44], [12.18, 6.93, 3.0], [6.87, 13.18, 4.19], [8.05, 5.7, 1.54], [7.31, 10.22, 12.69], [0.53, 6.89, 6.26], [8.97, 6.97, 9.4], [11.08, 11.59, 7.98], [8.9, 13.94, 9.38], [13.47, 10.99, 13.42], [13.32, 2.47, 1.65], [9.35, 5.54, 12.33], [7.45, 5.42, 10.69], [4.72, 0.93, 1.55], [4.03, 12.26, 6.39], [10.46, 3.77, 13.67], [5.06, 4.61, 8.3], [1.49, 0.1, 2.27], [2.5, 9.81, 5.11], [6.72, 13.75, 13.1]], "Se": [[3.66, 2.83, 2.42], [10.91, 6.31, 10.71], [11.48, 1.16, 2.42], [1.69, 8.76, 7.36], [7.19, 10.18, 10.32], [4.57, 3.57, 6.3], [6.92, 11.17, 2.87], [6.82, 8.2, 13.86], [13.02, 3.52, 10.91], [10.56, 12.43, 10.18], [10.0, 8.24, 3.29], [13.12, 6.17, 7.93], [2.34, 5.28, 5.83], [5.42, 5.95, 11.79], [9.19, 5.96, 7.25], [7.13, 3.71, 9.06], [1.92, 6.19, 2.31], [3.4, 7.9, 13.66], [12.65, 9.81, 8.0], [1.18, 0.26, 10.93], [9.12, 10.21, 7.42], [1.98, 6.23, 9.97], [11.68, 5.19, 4.67], [10.64, 11.76, 2.85], [12.6, 9.47, 0.88], [3.76, 9.57, 10.41], [2.69, 3.46, 12.06], [8.97, 3.49, 1.32], [7.02, 0.88, 2.52], [3.53, 13.07, 1.92], [11.97, 13.18, 6.51], [6.59, 7.57, 4.22], [1.51, 3.18, 8.31], [0.05, 12.45, 2.88], [7.2, 0.5, 10.94], [4.92, 10.21, 5.62], [1.68, 11.26, 13.31], [5.09, 1.3, 13.42], [9.37, 11.05, 13.48], [12.31, 13.04, 13.57], [5.29, 7.0, 7.87], [13.59, 8.49, 4.65], [12.6, 4.39, 0.45], [10.43, 1.58, 12.68], [5.52, 11.7, 13.22], [12.78, 10.0, 11.4], [9.2, 1.51, 5.52], [0.23, 3.24, 3.66], [10.22, 1.86, 9.01], [5.67, 5.47, 1.33], [0.73, 1.27, 0.34]]}}, "density": {"method": "The volume that VASP's r²SCAN+rVV10 gave after the learned potential's quench.", "known_error": "It was about 4% under the measured density in 32 chalcogenide glasses and films.", "g_per_cm3": 4.47}, "thermal_conductivity": {"method": "Calculated by the harmonic theory of Allen and Feldman, in r²SCAN+rVV10 without spin, by our plane-wave PAW DFT code. That relaxed the cell's atoms again at its volume, to 0.003 eV/Å, and found its force constants by perturbation theory, at 300 eV and Γ. They were interpolated to 4×4×4 wavevectors, with the long-ranged forces of the Born charges. A mode's diffusivity sums its couplings to the others by the heat flux, and we gave that sum's delta function a Gaussian's standard deviation of 0.43 meV, which is four spacings of the lower half of the modes. The modes have Bose–Einstein statistics, and the structure is frozen at every temperature. Anharmonicity, the long free paths of sound waves, any electrons' heat and a film's interfaces are left out.", "known_error": "It usually reads low, and it failed its check on changes. For about 35 chalcogenide glasses and films at room temperature, it gave a median of about 0.75 of the measured value, and 0.6 to 1.15 for eight in ten. Most bulk selenides read about 0.7, as did Ge₂Sb₂Te₅, the best-measured film, while one laboratory's films and two Te-rich glasses mostly read high. It followed the changes among bulk Ge–Ga–Se glasses, but among like tellurides it did worse than assuming none. Other temperatures are unchecked, and many such glasses soften or crystallise below 600 K.", "at_300_k_w_per_m_k": 0.157, "along_x_y_and_z_at_300_k_w_per_m_k": [0.179, 0.14, 0.151], "by_temperature_w_per_m_k": {"100 K": 0.138, "150 K": 0.148, "200 K": 0.153, "250 K": 0.155, "300 K": 0.157, "400 K": 0.158, "500 K": 0.159, "600 K": 0.159}}, "dielectric_response": {"method": "Perturbation theory in r²SCAN+rVV10 by our DFT code, on one shifted k-point, with the ions' part from the harmonic modes at Γ. One soft mode can dominate that part in a cell.", "known_error": "These weren't checked against measurements, and defect levels in a quenched cell's gap can inflate them. In 99 chalcogenide cells the electronic constant was a median 6% above that of a method in VASP, and the static one 9%. In this cell, the program warned that the k-points may be too few for this response.", "electronic_dielectric_constant": 8.57, "static_dielectric_constant": 20.7, "mean_born_charges_e": {"As": 0.55, "Ge": 2.1, "Se": -1.35}}, "run_times": ["r²SCAN+rVV10 relaxation, perturbation theory with a field and Allen–Feldman sums in our DFT code (100 atoms): 1,204 s on 16 vCPUs (AMD EPYC)."]}